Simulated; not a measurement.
{"formula": "Cu2MnGeS4", "space_group": "Pmn2_1", "property": "refractive index and optical absorption", "method": {"name": "r²SCAN by independent particles, moved to HSE06's gap, without excitons, local fields, phonons or spin–orbit coupling", "program": "dft", "known_error": "We have no test on magnets, and in our tests on 54 other crystals with direct gaps over 1.2 eV, it missed the refractive index measured below the gap by 3% on average."}, "notes": ["In a magnet one shift for all transitions is crude, and those within an ion's own shell, which colour many such crystals, are missing.", "The onsets share the error of HSE06's gap. In our tests on 44 magnetic insulators of 3d metals, HSE06 missed the measured gap, mostly an edge of absorption, by 0.7 eV on average, and was usually too wide.", "The remaining notes are on the crystal's structure and ground state.", "r²SCAN can choose the wrong magnetic order, or give one to a crystal that really has none."], "caution": "Some of these results are doubtful; see the notes after them.", "values": {"refractive_index_at_long_wavelengths": 2.65, "electronic_permittivity": 7.01, "refractive_index_at_589_nm": 3.02, "refractive_index_at_589_nm_by_polarisation": {"along a": 2.94, "along b": 3.05, "along c": 3.07}, "birefringence_at_long_wavelengths": 0.102, "birefringence_at_589_nm": 0.128, "abbe_number": null, "onset_of_direct_absorption_at_1_per_μm_eV": 2.13, "onset_above_band_gap_eV": 0.07, "onset_of_direct_absorption_at_10_per_μm_eV": 2.8, "direct_absorption_at_589_nm_per_μm": 0.68, "efficiency_of_an_ideal_solar_cell_0.5_μm_thick_by_direct_absorption_percent": 19.7}, "structure": {"cell": {"a": 7.569, "b": 6.467, "c": 6.216}, "sites": [["Cu", "4b", 0.2496, 0.1734, 0], ["Mn", "2a", 0, 0.3399, 0.494], ["Ge", "2a", 0, 0.6731, 0.9935], ["S", "2a", 0, 0.343, 0.8823], ["S", "2a", 0, 0.6866, 0.3552], ["S", "4b", 0.2385, 0.8402, 0.8669]], "relaxed_in": "r²SCAN", "starting_structure": "a calculated one from the Materials Project"}, "measured": ["The measured optical gap is 2.21 eV, from a fit that takes the gap as direct, at an unstated temperature, by diffuse reflectance, on a powder, taken here to be of the form with space group Pmn2_1 (Glenn et al., Dalton Transactions, 2021).", "A measured optical gap includes the effect of vibrations, which usually narrow it, by as much as 1 eV in the widest gaps. The exciton's binding lowers it too, and only some calculations include that. It can lie above a calculated one where the gap is indirect or forbidden, or where it is read from a Tauc plot, which depends on the kind of transition that is assumed."], "ground_state": {"method": "r²SCAN", "program": "dft", "energy_above_hull_meV_per_atom": 0, "magnetic_order": "antiferromagnetic"}, "notes_on_the_results": {"notes": ["Every transition is moved up by 0.92 eV, which makes the least direct gap 2.06 eV, as in HSE06. That is also its band gap.", "The transition across r²SCAN's least direct gap is weak: its Kane energy 2|p|²/m is 0.45 eV, as a mean over polarisations (1.3 along a, 0.00 along b and 0.04 along c). The first transition at that point whose mean Kane energy is 1 eV or more lies 0.10 eV higher.", "Some polarisation reaches 1 per μm at 2.08 eV, and at 2.17 eV all of them do, a spread of 0.10 eV. By axis, it is first reached at 2.08 eV along a, 2.15 eV along b and 2.17 eV along c.", "Up to 9 eV, the mean ε₂, smoothed, has peaks of 7.4 at 3.8 eV, 6.7 at 5.4 eV, 7.6 at 7.3 eV and 7.6 at 8.4 eV.", "Light of 589 nm lies above the direct gap, so the index there is the real part of a complex one, which we haven't tested and which can change fast with the wavelength. The mean index rises by 0.2062 from 656 to 486 nm, for an Abbe number of 9.8, which doesn't count, since the crystal absorbs at or near those wavelengths.", "Sunlight (AM1.5G) offers 13.2 mA/cm² above the band gap of 2.06 eV, of which a film 500 nm thick on a mirror, with no reflection at its front, absorbs 12.1. With only the radiative loss of a perfect absorber with that gap, a film's efficiency would be 19.7%.", "The remaining notes are on the crystal's structure and ground state.", "Without a U, the gap in r²SCAN of a compound with moments on an open d shell can be several times too narrow."]}, "run_times": {"this_property": ["HSE06 single point with band energies (32 atoms, 16 k-points, bands at 1 k-point, spin-polarised): 8.7 min on 32 vCPUs (AMD EPYC).", "r²SCAN single point with independent-particle optics, 2 runs (32 atoms, 80 k-points, spin-polarised): 3.4 min (1 k-point for the optics, 64 empty bands) and 1.8 h (138 empty bands) on 16 vCPUs.", "Together these used 34 vCPU-hours."]}}